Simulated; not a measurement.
{"formula": "GeS2", "space_group": "Ibam", "property": "phonon spectrum", "method": {"name": "harmonic phonons by finite displacements in r²SCAN+rVV10", "program": "The DFT code for the forces and phonopy 4.13 for the interpolation, with our own scripts for the force constants and sums", "known_error": "In our tests of r²SCAN on insulators without moments, the highest optical frequency at Γ, without any longitudinal shift, was typically 1.3% from the measured one (91 crystals) and the entropy at 298 K 1.2% (62), with nine in ten within about 6 and 4%, but one soft polar mode was 30% too low."}, "notes": ["The force constants are from frozen waves at 5 distinct wavevectors, on a superlattice that is at least 11 Å across.", "The LO–TO splitting is from Born charges and ε∞ found by perturbation theory with r²SCAN.", "The sums over the modes are given whether or not the crystal survives to each temperature, and leave out anharmonicity and thermal expansion.", "An instability between the calculated wavevectors could be missed, as could a weak one to a uniform strain.", "The Debye temperature is that of a Debye spectrum with the same mean frequency, and can lie far from the usual one, which rests on the sound waves.", "Wavevectors q are in the reciprocal axes of the conventional cell. After ≡ comes the shortest equivalent one.", "The remaining notes are on the crystal's structure and ground state.", "The gap in r²SCAN+rVV10 is typically 20 to 30% too narrow, by our tests."], "caution": "Some of these results are doubtful; see the notes after them.", "structure": {"cell": {"a": 5.999, "b": 8.789, "c": 5.859}, "sites": [["Ge", "4a", 0, 0, 0.25], ["S", "8j", 0.2075, 0.1283, 0]], "relaxed_in": "r²SCAN+rVV10", "starting_structure": "a calculated one from the Alexandria database"}, "values": {"has_imaginary_modes": false, "highest_frequency_cm-1": 455, "optical_frequencies_at_gamma_cm-1": [78, 108, 114, 129, 155, 163, 262, 327, 330, 331, 342, 392, 419, 428, 455], "frequencies_at_zone_boundary_cm-1": {"q = (1/2, 1/2, 0)": [17, 22, 61, 62, 108, 113, 125, 151, 163, 268, 328, 328, 332, 342, 393, 425, 441, 453], "q = (0, 0, 1) ≡ (0, 1, 0)": [31, 57, 63, 64, 106, 108, 131, 151, 153, 275, 326, 329, 332, 341, 396, 431, 440, 455], "q = (0, 1/2, 1/2)": [47, 47, 74, 74, 111, 111, 167, 167, 176, 176, 334, 334, 357, 357, 426, 426, 437, 437], "q = (1/2, 0, 1/2)": [55, 55, 77, 77, 106, 106, 167, 167, 176, 176, 334, 334, 355, 355, 430, 430, 434, 434]}, "dispersion_cm-1": {"(ζ, 0, 0)": {"ζ = 0": [0, 0, 0, 78, 108, 114, 129, 159, 163, 262, 327, 330, 331, 342, 392, 419, 442, 455], "ζ = 1/4*": [12, 25, 27, 70, 109, 113, 126, 158, 162, 263, 327, 331, 331, 342, 393, 421, 442, 454], "ζ = 1/2*": [22, 37, 45, 63, 110, 110, 126, 156, 159, 268, 326, 331, 332, 341, 394, 425, 441, 453], "ζ = 3/4*": [29, 44, 57, 67, 107, 108, 130, 154, 154, 273, 325, 329, 333, 341, 395, 429, 440, 454], "ζ = 1": [31, 57, 63, 64, 106, 108, 131, 151, 153, 275, 326, 329, 332, 341, 396, 431, 440, 455]}, "(0, ζ, 0)": {"ζ = 0": [0, 0, 0, 78, 108, 114, 129, 155, 167, 262, 327, 330, 331, 342, 392, 428, 435, 455], "ζ = 1/4": [12, 18, 21, 78, 108, 113, 129, 155, 165, 264, 328, 329, 332, 342, 393, 429, 435, 455], "ζ = 1/2*": [11, 39, 39, 76, 108, 111, 130, 154, 160, 268, 327, 328, 331, 342, 393, 434, 434, 455], "ζ = 3/4*": [25, 52, 53, 71, 108, 108, 131, 153, 154, 273, 326, 328, 332, 341, 395, 432, 438, 455], "ζ = 1": [31, 57, 63, 64, 106, 108, 131, 151, 153, 275, 326, 329, 332, 341, 396, 431, 440, 455]}, "(0, 0, ζ)": {"ζ = 0": [0, 0, 0, 78, 108, 114, 129, 155, 163, 262, 330, 331, 342, 392, 414, 419, 428, 455], "ζ = 1/4*": [9, 22, 89, 96, 98, 100, 124, 160, 165, 231, 331, 339, 344, 380, 422, 426, 427, 450], "ζ = 1/2*": [29, 44, 78, 83, 107, 110, 166, 168, 171, 183, 332, 333, 354, 363, 425, 428, 433, 442], "ζ = 3/4*": [60, 65, 80, 84, 86, 96, 126, 161, 162, 246, 328, 338, 345, 345, 406, 428, 436, 452], "ζ = 1": [31, 57, 63, 64, 106, 108, 131, 151, 153, 275, 326, 329, 332, 341, 396, 431, 440, 455]}}, "density_of_states": {"bin_width_cm-1": 25, "percent_of_modes": [2, 6, 7, 10, 10, 3, 12, 1, 1, 1, 2, 0, 0, 17, 5, 2, 4, 14, 3]}, "mean_frequency_cm-1": 234, "mean_frequency_by_element_cm-1": {"Ge": 207, "S": 248}, "debye_temperature_of_the_mean_frequency_K": 449, "widest_gap_cm-1": 50, "branch_groups": [{"branches": 10, "range_cm-1": [0, 275], "kinetic_energy_percent": {"S": 61, "Ge": 39}}, {"branches": 8, "range_cm-1": [325, 455], "kinetic_energy_percent": {"S": 74, "Ge": 26}}], "zero_point_energy_meV_per_atom": 43.5, "vibrational_free_energy_meV_per_atom": {"50 K": 43, "100 K": 38, "200 K": 21, "298 K": -6, "600 K": -129, "1000 K": -350}, "vibrational_entropy_J_per_K_mol_atoms": {"50 K": 4.7, "100 K": 11.3, "200 K": 22.2, "298 K": 30.4, "600 K": 46.6, "1000 K": 59.1}, "isochoric_heat_capacity_J_per_K_mol_atoms": {"50 K": 6.9, "100 K": 12.4, "200 K": 19.0, "298 K": 21.8, "600 K": 24.1, "1000 K": 24.6}, "isochoric_specific_heat_at_298_K_J_per_g_K": 0.478, "mean_on_site_force_constant_N_per_m": {"Ge": 276, "S": 154}, "rms_displacement_along_one_axis_at_298_K_Å": null, "rms_displacement_along_one_axis_at_0_K_Å": null, "rms_displacement_by_axis_at_298_K_Å": null}, "measured": ["Measured on GeS2 (amorphous): Debye temperature 170 K (low-temperature limit).", "Measured on GeS2 (phase not stated): heat capacity 15.702 cal/(mol K) (298 K).", "Measured on GeS2 (phase not stated): standard entropy 87 J/(mol K) (298 K).", "Measured on GeS2 (phase not stated): standard entropy 87.446 J/(mol K) (298.15 K)."], "ground_state": {"method": "r²SCAN+rVV10", "program": "dft", "energy_above_hull_meV_per_atom": 39, "magnetic_order": "none"}, "notes_on_the_results": {"notes": ["No mode is imaginary at the wavevectors that were calculated. Between them the interpolation dips to 6i cm⁻¹ in a few modes, which is probably its own error. Calculated directly at q = (0, 1/4, 0), where it gave 6i, the lowest mode is 12 cm⁻¹.", "The optical frequencies at Γ are without the shift of the longitudinal modes, which takes none above the highest.", "The zone's boundary is listed only where a wave doubles the cell. The softest mode there has 53% of its kinetic energy on Ge and 47% on S, and moves the atoms mostly along c.", "The displacements are unsettled and may be far off, and the sums at 50 to 200 K are less sure than the rest, since they rest on the longest waves, which the interpolation makes too soft.", "The dispersion's lines are in the reciprocal axes of the conventional cell, and run from Γ up to the wave that doubles the primitive cell. A point with * is interpolated, which is least sure for the lowest branches, and can make a real mode imaginary. At ζ = 0 the longitudinal modes have their shift for that direction. Here the interpolation may well make the lowest modes too soft.", "The remaining notes are on the crystal's structure and ground state.", "The crystal lies 39 meV per atom above another structure of this formula, a measured one (COD 1528803) in space group I-42d, whose strongest bonds, judged by their lengths, form a three-dimensional network."]}, "run_times": {"this_property": ["r²SCAN+rVV10 single point, 8 runs (6 atoms): from 9 s (240 k-points) to 24 s (6×6×6 k-mesh) on 4 vCPUs (AMD EPYC), summing to 2.7 min.", "r²SCAN+rVV10 single point, 22 runs: from 6 s (12 atoms, 108 k-points) to 41 s (48 atoms, 30 k-points) on 16 vCPUs (AMD EPYC), summing to 4.9 min.", "r²SCAN DFPT permittivity and Born charges with their ground state (6 atoms, 5×5×5 k-mesh, further k-points of its own for the field's response): 5 s on 16 vCPUs (AMD EPYC).", "phonopy, phonon spectrum and thermal properties from given force constants (6 atoms): 3 s on 4 vCPUs (AMD EPYC).", "phonopy, phonon density of states from given force constants (6 atoms): 2 s on 4 vCPUs (AMD EPYC).", "phonopy, phonon dispersion from given force constants (6 atoms): 2 s on 4 vCPUs (AMD EPYC).", "Together these used 91 vCPU-minutes."]}}